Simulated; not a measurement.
{"formula": "Sr2MnAlSe5", "space_group": "Cmc2_1", "property": "magnetic ground state among collinear orders", "method": {"name": "r²SCAN+rVV10", "program": "dft", "known_error": "On metals of V to Ni other than oxides and halides in our tests, it told rightly whether a magnet has a net moment or is an antiferromagnet in 82 of 96, made strong magnets' net moments 14% too large on average, and gave moments to 13 of 22 that have no magnetic order. Its competing phases and elements may have used any of our builds. Put on one zero, their energies agreed within 0.13 meV per atom in nine of ten, but about one magnetic run in fifty ended in another state."}, "notes": ["The moments are spins alone, and a site's is that within a sphere whose radius is about 0.4 of its atom's shortest bond.", "A label such as Se1 counts that element's sites, in the structure's order.", "The polarisation is averaged over about 0.1 eV.", "Without a U, r²SCAN+rVV10 can turn an insulating sulfide or selenide with moments into a metal, as r²SCAN did GaV₄S₈ in our tests, though most such metals had no gap in HSE06 either.", "r²SCAN+rVV10 can give a metal moments that are too large, or that the real one lacks, and can choose the wrong order."], "caution": "Some of these results are doubtful; see the notes after them.", "values": {"magnetic_order": "ferromagnetic", "kind_of_order_is_decided_in_this_method": true, "net_moment_μB_per_formula_unit": 4.0, "magnetisation_T": 0.21, "site_moments_μB": {"Mn": 3.99, "Se1": -0.03, "Se2": -0.07, "Se3": -0.04, "Se4": -0.06}, "spin_polarisation_at_fermi_level_percent": 100, "whole_band_gap_of_the_insulating_spin_eV": 1.9, "list_of_orders": [{"order": "parallel spins", "energy_meV_per_magnetic_atom": 0}, {"order": "spins opposed in none of the Mn–Mn pairs at 3.99 Å, half at 6.77 Å and none at 9.12 Å", "energy_meV_per_magnetic_atom": 14.9}, {"order": "spins opposed in none of the Mn–Mn pairs at 3.99 Å, all at 6.77 Å and none at 9.12 Å", "energy_meV_per_magnetic_atom": 21}, {"order": "spins opposed in none of the Mn–Mn pairs at 3.99 Å, none at 6.77 Å and all at 9.12 Å", "energy_meV_per_magnetic_atom": 41}, {"order": "spins opposed in all of the Mn–Mn pairs at 3.99 Å, half at 6.77 Å and half at 9.12 Å", "energy_meV_per_magnetic_atom": 47}]}, "structure": {"cell": {"a": 3.993, "b": 17.791, "c": 12.639}, "sites": [["Sr", "4a", 0, 0.1164, 0], ["Sr", "4a", 0, 0.131, 0.3652], ["Mn", "4a", 0, 0.2106, 0.6536], ["Al", "4a", 0, 0.4349, 0.2463], ["Se", "4a", 0, 0.0543, 0.6377], ["Se", "4a", 0, 0.2872, 0.0204], ["Se", "4a", 0, 0.306, 0.3006], ["Se", "4a", 0, 0.3518, 0.6779], ["Se", "4a", 0, 0.5009, 0.405]], "relaxed_in": "r²SCAN+rVV10", "starting_structure": "a calculated one from the Alexandria database"}, "ground_state": {"method": "r²SCAN+rVV10", "program": "dft", "energy_above_hull_meV_per_atom": 59}, "notes_on_the_results": {"notes": ["By their coarse meshes of k-points, the list's energies can be several meV off.", "This is the lowest state found from eight collinear starts. The list's distances and energies, per Mn, are from rougher runs with fewer k-points, on the structure relaxed from parallel spins. With the two compared states relaxed and with the full k-points, the best other state lies 10.1 meV per Mn higher. The list leaves out further states, from +53 up.", "It is a half-metal, with its gap in the minority spin."]}}